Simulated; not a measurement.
{"formula": "YPtSb", "space_group": "F-43m", "property": "an insulator's quasiparticle gap, as photoemission measures it", "method": {"name": "G₀W₀, starting from the crystal as relaxed in r²SCAN", "program": "dft", "settings": {"start": "r²SCAN"}, "as_run": ["G₀W₀ from r²SCAN, by the DFT code, on the structure that r²SCAN relaxed in the DFT code, with the screening's full dependence on frequency and without spin–orbit coupling or phonons."], "by_quantity": ["band gap, least direct gap: G₀W₀ from r²SCAN"], "in_general": "One step of many-body perturbation theory corrects a starting functional's band edges for screened exchange and correlation. Excitons, phonons and spin–orbit coupling, which usually lower absorption edges, are left out. Started from r²SCAN it averaged 0.1 eV above 24 simple solids' measured gaps, and started from HSE06 0.3, scattering by 0.2. From r²SCAN, shallow filled d levels left gaps too narrow, by 1.4 eV in CuCl and 0.5 in ZnO, probably partly because our basis is incomplete. The DFT code calculates the quasiparticle levels. Our own scripts extrapolate them in plane waves and k-points, interpolate the corrections onto the crystal's denser bands, and for heavy atoms may estimate spin–orbit coupling from its effect in r²SCAN."}, "notes": ["G₀W₀ from r²SCAN, by the DFT code, on the structure that r²SCAN relaxed in the DFT code, with the screening's full dependence on frequency and without spin–orbit coupling or phonons."], "values": {"band_gap_by_G₀W₀_from_r²SCAN_in_eV": 0.61, "least_direct_gap_by_G₀W₀_from_r²SCAN_in_eV": 0.61, "excess_of_the_least_direct_gap_over_the_band_gap_by_G₀W₀_from_r²SCAN_in_eV": 0}, "structure": {"cell": {"a": 6.585}, "sites": [["Y", "4a", 0, 0, 0], ["Pt", "4c", 0.25, 0.25, 0.25], ["Sb", "4b", 0.5, 0.5, 0.5]], "relaxed_in": "r²SCAN", "starting_structure": "a measured one from the Crystallography Open Database"}, "notes_on_the_results": {"notes": ["Band gap by G₀W₀: 0.61 eV, direct, at Γ.", "In r²SCAN, G₀W₀'s two edge states lie 0.46 eV apart. With bare exact exchange in place of r²SCAN's exchange and correlation they would lie 4.5 eV apart, so screening takes back 3.9 eV. The quasiparticles' weights Z are 0.77 at the top and 0.77 at the bottom.", "Convergence: 216 k-points, with the screening and the empty bands cut off at 100 eV, give an unconverged 0.70 eV. Extrapolating the mesh, from 64 and 216 points, changes that by +0.02 eV. Extrapolating the basis, by runs with harder PAW files and cutoffs of up to 400 eV on a coarser mesh, and by a remainder that is fitted to higher cutoffs in small cells, changes it by −0.11 eV. The numerical error is about ±0.06 eV, mostly from the basis.", "Spin–orbit coupling narrows r²SCAN's gap by 0.20 eV, and with its effect on each edge G₀W₀ would give about 0.40 eV."], "on_the_method": {"caveats": ["The numerical error is about ±0.06 eV, mostly from the basis."], "uncertainty_of_the_calculation": {"band gap": "0.06 eV"}}}, "run_times": {"this_calculation": ["G₀W₀@r²SCAN quasiparticle energies with their ground state, 6 runs (3 atoms): from 5 s (2×2×2 k-mesh, 184 bands, 100 eV screening cutoff) to 25 s (2×2×2 k-mesh, 1,322 bands, 400 eV screening cutoff) on 4 vCPUs (Intel Xeon), summing to 82 s.", "r²SCAN single point with band energies, 2 runs (3 atoms): 4 s (7×7×7 k-mesh, bands at 13 k-points) and 4 s (6×6×6 k-mesh, bands at 7 k-points) on 4 vCPUs (Intel Xeon).", "r²SCAN+SOC single point with band energies, 2 runs (3 atoms, 6×6×6 k-mesh): 7 s (bands at 7 k-points) and 9 s (with a search for the band edges over many further k-points) on 4 vCPUs (Intel Xeon).", "Together these used 7.1 vCPU-minutes."]}}